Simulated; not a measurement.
{"formula": "TlZnPO4", "space_group": "P2_1", "property": "infrared spectrum", "method": {"name": "r²SCAN, from the harmonic vibrations at Γ and the Born charges", "program": "dft", "known_error": "In our tests of r²SCAN on 200 measured infrared and Raman lines of 41 crystals, half of the frequencies were within 1.6% and nine in ten within 7%, soft ones worst, but no intensity was compared with a measurement."}, "notes": ["By symmetry, the optical modes are 41A + 40B, seen in both Raman and infrared spectra.", "Only a few kinds of bond are examined in naming a mode's motion, so it may also stretch others.", "The lines are at their harmonic, transverse frequencies. Stability away from Γ wasn't calculated. Intensities are areas, averaged over directions and for a mole of the formula as it's written. A relative one has the largest as 100. Brackets give the direction of the field that is absorbed. Only the main shares of the kinetic energy are given.", "The values leave out spin–orbit coupling.", "The remaining notes are on the crystal's structure and ground state.", "The gap in r²SCAN is typically 20 to 30% too narrow, by our tests.", "With spin–orbit coupling a gap in r²SCAN is usually too narrow, so it needn't be nearer the real one than the gap without."], "caution": "Some of these results are doubtful; see the notes after them.", "structure": {"cell": {"a": 8.756, "b": 5.48, "c": 8.774, "beta": 90.91}, "sites": [["Tl", "2a", 0.0022, 0, 0.1888], ["Tl", "2a", 0.4953, 0.5201, 0.6809], ["Zn", "2a", 0.1731, 0.0118, 0.5975], ["Zn", "2a", 0.3286, 0.4863, 0.0742], ["P", "2a", 0.1912, 0.5118, 0.4005], ["P", "2a", 0.3072, 0.9891, 0.9316], ["O", "2a", 0.0321, 0.492, 0.3234], ["O", "2a", 0.2012, 0.3554, 0.5464], ["O", "2a", 0.2191, 0.7803, 0.0105], ["O", "2a", 0.2199, 0.23, 0.9583], ["O", "2a", 0.2264, 0.7809, 0.44], ["O", "2a", 0.3128, 0.4193, 0.2887], ["O", "2a", 0.3206, 0.9357, 0.7601], ["O", "2a", 0.467, 0.0111, 0.0063]], "relaxed_in": "r²SCAN", "starting_structure": "a calculated one from the Materials Project"}, "values": {"infrared_active_lines": 81, "strongest_line_cm-1": 1025, "its_intensity_km_per_mol": 808, "total_intensity_km_per_mol": 4374, "highest_polar_longitudinal_frequency_cm-1": 1117, "lines": [{"frequency_cm-1": 31, "symmetry": "A (∥ b)", "relative_intensity": 0, "raman_active": true, "kinetic_energy": "Tl 93%"}, {"frequency_cm-1": 33, "symmetry": "B (⊥ b)", "relative_intensity": 0, "raman_active": true, "kinetic_energy": "Tl 94%"}, {"frequency_cm-1": 36, "symmetry": "A (∥ b)", "relative_intensity": 0, "raman_active": true, "kinetic_energy": "Tl 93%"}, {"frequency_cm-1": 40, "symmetry": "A (∥ b)", "relative_intensity": 0, "raman_active": true, "kinetic_energy": "Tl 82%"}, {"frequency_cm-1": 42, "symmetry": "B (⊥ b)", "relative_intensity": 0, "raman_active": true, "kinetic_energy": "Tl 96%"}, {"frequency_cm-1": 44, "symmetry": "A (∥ b)", "relative_intensity": 0, "raman_active": true, "kinetic_energy": "Tl 83%"}, {"frequency_cm-1": 47, "symmetry": "B (⊥ b)", "relative_intensity": 0, "raman_active": true, "kinetic_energy": "Tl 87%"}, {"frequency_cm-1": 49, "symmetry": "B (⊥ b)", "relative_intensity": 0, "raman_active": true, "kinetic_energy": "Tl 84%"}, {"frequency_cm-1": 53, "symmetry": "A (∥ b)", "relative_intensity": 0, "raman_active": true, "kinetic_energy": "Tl 79%"}, {"frequency_cm-1": 59, "symmetry": "A (∥ b)", "relative_intensity": 4, "raman_active": true, "kinetic_energy": "Tl 40%, O 28%, Zn 23%"}, {"frequency_cm-1": 60, "symmetry": "B (⊥ b)", "relative_intensity": 5, "raman_active": true, "kinetic_energy": "Tl 40%, O 27%, Zn 23%"}, {"frequency_cm-1": 62, "symmetry": "B (⊥ b)", "relative_intensity": 0, "raman_active": true, "kinetic_energy": "O 41%, Zn 40%"}, {"frequency_cm-1": 65, "symmetry": "A (∥ b)", "relative_intensity": 0, "raman_active": true, "kinetic_energy": "O 33%, Tl 30%, Zn 25%"}, {"frequency_cm-1": 66, "symmetry": "A (∥ b)", "relative_intensity": 0, "raman_active": true, "kinetic_energy": "O 36%, Tl 27%, Zn 27%"}, {"frequency_cm-1": 68, "symmetry": "B (⊥ b)", "relative_intensity": 3, "raman_active": true, "kinetic_energy": "Tl 46%, Zn 24%, O 22%"}, {"frequency_cm-1": 86, "symmetry": "B (⊥ b)", "relative_intensity": 0, "raman_active": true, "kinetic_energy": "Zn 50%, O 31%"}, {"frequency_cm-1": 94, "symmetry": "A (∥ b)", "relative_intensity": 0, "raman_active": true, "kinetic_energy": "Zn 45%, O 43%"}, {"frequency_cm-1": 94, "symmetry": "B (⊥ b)", "relative_intensity": 0, "raman_active": true, "kinetic_energy": "O 88%", "motion": "turns PO₄ groups"}, {"frequency_cm-1": 100, "symmetry": "A (∥ b)", "relative_intensity": 2, "raman_active": true, "kinetic_energy": "O 62%, Zn 24%"}, {"frequency_cm-1": 106, "symmetry": "B (⊥ b)", "relative_intensity": 0, "raman_active": true, "kinetic_energy": "Zn 40%, O 38%"}, {"frequency_cm-1": 109, "symmetry": "A (∥ b)", "relative_intensity": 0, "raman_active": true, "kinetic_energy": "O 65%, Zn 26%"}, {"frequency_cm-1": 115, "symmetry": "A (∥ b)", "relative_intensity": 4, "raman_active": true, "kinetic_energy": "O 64%, Zn 30%"}, {"frequency_cm-1": 122, "symmetry": "B (⊥ b)", "relative_intensity": 0, "raman_active": true, "kinetic_energy": "O 80%", "motion": "turns PO₄ groups"}, {"frequency_cm-1": 130, "symmetry": "A (∥ b)", "relative_intensity": 0, "raman_active": true, "kinetic_energy": "O 88%", "motion": "turns PO₄ groups"}, {"frequency_cm-1": 133, "symmetry": "A (∥ b)", "relative_intensity": 0, "raman_active": true, "kinetic_energy": "Zn 49%, O 42%"}, {"frequency_cm-1": 133, "symmetry": "B (⊥ b)", "relative_intensity": 0, "raman_active": true, "kinetic_energy": "Zn 52%, O 40%"}, {"frequency_cm-1": 144, "symmetry": "A (∥ b)", "relative_intensity": 0, "raman_active": true, "kinetic_energy": "O 52%, Zn 29%, P 18%"}, {"frequency_cm-1": 157, "symmetry": "B (⊥ b)", "relative_intensity": 6, "raman_active": true, "kinetic_energy": "O 54%, Zn 37%"}, {"frequency_cm-1": 180, "symmetry": "B (⊥ b)", "relative_intensity": 5, "raman_active": true, "kinetic_energy": "O 58%, Zn 26%, P 15%"}, {"frequency_cm-1": 186, "symmetry": "A (∥ b)", "relative_intensity": 0, "raman_active": true, "kinetic_energy": "Zn 53%, O 39%"}, {"frequency_cm-1": 216, "symmetry": "B (⊥ b)", "relative_intensity": 2, "raman_active": true, "kinetic_energy": "O 67%, Zn 20%"}, {"frequency_cm-1": 225, "symmetry": "B (⊥ b)", "relative_intensity": 3, "raman_active": true, "kinetic_energy": "O 66%, Zn 27%"}, {"frequency_cm-1": 232, "symmetry": "A (∥ b)", "relative_intensity": 11, "raman_active": true, "kinetic_energy": "O 50%, Zn 43%"}, {"frequency_cm-1": 249, "symmetry": "A (∥ b)", "relative_intensity": 1, "raman_active": true, "kinetic_energy": "O 51%, Zn 32%, P 17%"}, {"frequency_cm-1": 253, "symmetry": "A (∥ b)", "relative_intensity": 3, "raman_active": true, "kinetic_energy": "O 58%, Zn 31%"}, {"frequency_cm-1": 254, "symmetry": "B (⊥ b)", "relative_intensity": 7, "raman_active": true, "kinetic_energy": "O 57%, Zn 33%"}, {"frequency_cm-1": 259, "symmetry": "B (⊥ b)", "relative_intensity": 10, "raman_active": true, "kinetic_energy": "O 54%, Zn 29%, P 16%"}, {"frequency_cm-1": 271, "symmetry": "A (∥ b)", "relative_intensity": 1, "raman_active": true, "kinetic_energy": "O 64%, Zn 20%, P 16%"}, {"frequency_cm-1": 273, "symmetry": "B (⊥ b)", "relative_intensity": 8, "raman_active": true, "kinetic_energy": "O 60%, Zn 23%, P 17%"}, {"frequency_cm-1": 295, "symmetry": "A (∥ b)", "relative_intensity": 1, "raman_active": true, "kinetic_energy": "O 74%, Zn 16%"}, {"frequency_cm-1": 307, "symmetry": "B (⊥ b)", "relative_intensity": 6, "raman_active": true, "kinetic_energy": "O 59%, Zn 32%"}, {"frequency_cm-1": 308, "symmetry": "A (∥ b)", "relative_intensity": 7, "raman_active": true, "kinetic_energy": "O 62%, Zn 23%, P 15%"}, {"frequency_cm-1": 317, "symmetry": "B (⊥ b)", "relative_intensity": 0, "raman_active": true, "kinetic_energy": "O 63%, Zn 29%"}, {"frequency_cm-1": 330, "symmetry": "A (∥ b)", "relative_intensity": 0, "raman_active": true, "kinetic_energy": "O 76%, Zn 20%", "motion": "turns PO₄ groups"}, {"frequency_cm-1": 348, "symmetry": "B (⊥ b)", "relative_intensity": 2, "raman_active": true, "kinetic_energy": "O 79%, Zn 20%", "motion": "turns PO₄ groups"}, {"frequency_cm-1": 404, "symmetry": "A (∥ b)", "relative_intensity": 0, "raman_active": true, "kinetic_energy": "O 92%", "motion": "bends PO₄ groups"}, {"frequency_cm-1": 414, "symmetry": "B (⊥ b)", "relative_intensity": 0, "raman_active": true, "kinetic_energy": "O 94%", "motion": "bends PO₄ groups"}, {"frequency_cm-1": 420, "symmetry": "A (∥ b)", "relative_intensity": 0, "raman_active": true, "kinetic_energy": "O 93%", "motion": "bends PO₄ groups"}, {"frequency_cm-1": 434, "symmetry": "B (⊥ b)", "relative_intensity": 0, "raman_active": true, "kinetic_energy": "O 92%", "motion": "bends PO₄ groups"}, {"frequency_cm-1": 447, "symmetry": "B (⊥ b)", "relative_intensity": 2, "raman_active": true, "kinetic_energy": "O 94%", "motion": "bends PO₄ groups"}, {"frequency_cm-1": 459, "symmetry": "A (∥ b)", "relative_intensity": 0, "raman_active": true, "kinetic_energy": "O 94%", "motion": "bends PO₄ groups"}, {"frequency_cm-1": 464, "symmetry": "A (∥ b)", "relative_intensity": 2, "raman_active": true, "kinetic_energy": "O 96%", "motion": "bends PO₄ groups"}, {"frequency_cm-1": 477, "symmetry": "B (⊥ b)", "relative_intensity": 0, "raman_active": true, "kinetic_energy": "O 95%", "motion": "bends PO₄ groups"}, {"frequency_cm-1": 523, "symmetry": "A (∥ b)", "relative_intensity": 5, "raman_active": true, "kinetic_energy": "O 69%, P 29%", "motion": "bends PO₄ groups"}, {"frequency_cm-1": 532, "symmetry": "B (⊥ b)", "relative_intensity": 2, "raman_active": true, "kinetic_energy": "O 74%, P 25%", "motion": "bends PO₄ groups"}, {"frequency_cm-1": 555, "symmetry": "B (⊥ b)", "relative_intensity": 5, "raman_active": true, "kinetic_energy": "O 67%, P 31%", "motion": "bends PO₄ groups"}, {"frequency_cm-1": 565, "symmetry": "A (∥ b)", "relative_intensity": 6, "raman_active": true, "kinetic_energy": "O 65%, P 31%", "motion": "bends PO₄ groups"}, {"frequency_cm-1": 570, "symmetry": "B (⊥ b)", "relative_intensity": 3, "raman_active": true, "kinetic_energy": "O 70%, P 27%", "motion": "bends PO₄ groups"}, {"frequency_cm-1": 571, "symmetry": "A (∥ b)", "relative_intensity": 1, "raman_active": true, "kinetic_energy": "O 72%, P 26%", "motion": "bends PO₄ groups"}, {"frequency_cm-1": 584, "symmetry": "A (∥ b)", "relative_intensity": 2, "raman_active": true, "kinetic_energy": "O 72%, P 25%", "motion": "bends PO₄ groups"}, {"frequency_cm-1": 593, "symmetry": "B (⊥ b)", "relative_intensity": 18, "raman_active": true, "kinetic_energy": "O 72%, P 24%", "motion": "bends PO₄ groups"}, {"frequency_cm-1": 598, "symmetry": "A (∥ b)", "relative_intensity": 0, "raman_active": true, "kinetic_energy": "O 73%, P 24%", "motion": "bends PO₄ groups"}, {"frequency_cm-1": 602, "symmetry": "B (⊥ b)", "relative_intensity": 4, "raman_active": true, "kinetic_energy": "O 76%, P 22%", "motion": "bends PO₄ groups"}, {"frequency_cm-1": 614, "symmetry": "B (⊥ b)", "relative_intensity": 15, "raman_active": true, "kinetic_energy": "O 75%, P 23%", "motion": "bends PO₄ groups"}, {"frequency_cm-1": 628, "symmetry": "A (∥ b)", "relative_intensity": 0, "raman_active": true, "kinetic_energy": "O 81%, P 15%", "motion": "bends PO₄ groups"}, {"frequency_cm-1": 953, "symmetry": "B (⊥ b)", "relative_intensity": 3, "raman_active": true, "kinetic_energy": "O 98%", "motion": "stretches P–O symmetrically"}, {"frequency_cm-1": 955, "symmetry": "A (∥ b)", "relative_intensity": 0, "raman_active": true, "kinetic_energy": "O 99%", "motion": "stretches P–O symmetrically"}, {"frequency_cm-1": 970, "symmetry": "B (⊥ b)", "relative_intensity": 1, "raman_active": true, "kinetic_energy": "O 99%", "motion": "stretches P–O symmetrically"}, {"frequency_cm-1": 972, "symmetry": "A (∥ b)", "relative_intensity": 0, "raman_active": true, "kinetic_energy": "O 98%", "motion": "stretches P–O symmetrically"}, {"frequency_cm-1": 986, "symmetry": "A (∥ b)", "relative_intensity": 62, "raman_active": true, "kinetic_energy": "O 58%, P 42%", "motion": "stretches P–O antisymmetrically"}, {"frequency_cm-1": 986, "symmetry": "B (⊥ b)", "relative_intensity": 9, "raman_active": true, "kinetic_energy": "O 57%, P 43%", "motion": "stretches P–O antisymmetrically"}, {"frequency_cm-1": 1001, "symmetry": "B (⊥ b)", "relative_intensity": 84, "raman_active": true, "kinetic_energy": "O 60%, P 40%", "motion": "stretches P–O antisymmetrically"}, {"frequency_cm-1": 1005, "symmetry": "A (∥ b)", "relative_intensity": 53, "raman_active": true, "kinetic_energy": "O 60%, P 40%", "motion": "stretches P–O antisymmetrically"}, {"frequency_cm-1": 1013, "symmetry": "A (∥ b)", "relative_intensity": 11, "raman_active": true, "kinetic_energy": "O 60%, P 40%", "motion": "stretches P–O antisymmetrically"}, {"frequency_cm-1": 1014, "symmetry": "B (⊥ b)", "relative_intensity": 28, "raman_active": true, "kinetic_energy": "O 60%, P 40%", "motion": "stretches P–O antisymmetrically"}, {"frequency_cm-1": 1021, "symmetry": "A (∥ b)", "relative_intensity": 1, "raman_active": true, "kinetic_energy": "O 59%, P 41%", "motion": "stretches P–O antisymmetrically"}, {"frequency_cm-1": 1025, "symmetry": "B (⊥ b)", "relative_intensity": 100, "raman_active": true, "kinetic_energy": "O 60%, P 40%", "motion": "stretches P–O antisymmetrically"}, {"frequency_cm-1": 1043, "symmetry": "A (∥ b)", "relative_intensity": 0, "raman_active": true, "kinetic_energy": "O 58%, P 42%", "motion": "stretches P–O antisymmetrically"}, {"frequency_cm-1": 1055, "symmetry": "B (⊥ b)", "relative_intensity": 6, "raman_active": true, "kinetic_energy": "O 62%, P 38%", "motion": "stretches P–O antisymmetrically"}, {"frequency_cm-1": 1071, "symmetry": "A (∥ b)", "relative_intensity": 0, "raman_active": true, "kinetic_energy": "O 60%, P 40%", "motion": "stretches P–O antisymmetrically"}, {"frequency_cm-1": 1094, "symmetry": "B (⊥ b)", "relative_intensity": 12, "raman_active": true, "kinetic_energy": "O 60%, P 39%", "motion": "stretches P–O antisymmetrically"}]}, "ground_state": {"method": "r²SCAN", "program": "dft", "energy_above_hull_meV_per_atom": 0, "magnetic_order": "none"}, "notes_on_the_results": {"notes": ["The second strongest line, at 1001 cm⁻¹, is 84% as strong as the strongest, so a small error could make them change places.", "The Born charges, as means over directions and each element's atoms, are 1.78 for Tl, 2.22 for Zn, 3.56 for P and −1.89 for O. A line's dipole needn't follow from the mean Born charges, since their principal values run from −2.92 to −1.15 for O."]}, "run_times": {"this_property": ["r²SCAN DFPT Γ-point phonons, permittivity and Born charges with their ground state (28 atoms, 24 k-points, further k-points of its own for the field's response): 2.2 min on 16 vCPUs (Intel Xeon)."]}}